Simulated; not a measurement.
{"step": "CH2C(CH2)NCHC* → CH2C(CH2)N* + CHC*", "covered_by": "Si*, 18 in the cell, or 15.6 a nm²", "face": "NiSi₂(111)", "about": "Part of a network of reactions for the thermal atomic layer deposition of NiSi2 on itself. The slab was cut from the crystal at rev-vdW-DF2's lattice (a = 5.437 Å), and is 10.9 Å thick, with its lowest 50% of atoms held and Si outermost. In rev-vdW-DF2 it had the lowest surface energy of 18 endings of 9 low-index faces that aren't polar, each in its smallest cell, at chemical potentials midway between those of the film's equilibria with its two neighbouring solids. In rev-vdW-DF2's tests of this slab with Cl, CO and an adatom, a finer k-mesh than the energies' moved an energy of adsorption by up to 0.02 eV (2.5%), a wider cell (where the site was the same) by 0.009 eV (1.1%), and more held layers by 0.01 eV (1.2%), where the percentages are of those energies' mean size.", "method": "Plane-wave PAW DFT in our DFT code. rev-vdW-DF2 made the structures and vibrations, from starts that learned potentials proposed, and r²SCAN+rVV10, optB88-vdW and RPBE are single points on those structures. optB88-vdW is close kin to rev-vdW-DF2, so their agreement shows little. RPBE has no dispersion, so it binds large fragments too weakly, to the slab and to each other. A star marks what is adsorbed. Energies are electronic, with no zero-point energy unless they say so. PET-MAD ran with D3 dispersion. The slab is Ni36Si72, with its lowest 54 atoms held, in a cell of 1.15 nm² by 30 Å, with a dipole correction. Its k-mesh is 2×2 shifted for structures and 3×3 shifted for energies, which are extrapolated from a Gaussian smearing of 0.2 eV. Each energy had a search for lower electronic states. rev-vdW-DF2's also tested for a magnet, and the other methods have spin only where it found one. In a bond or a structure the slab's atoms are marked (s) and the layer's (l), and z is from the slab's highest atom under the layer alone. Atoms count as bonded within 1.22 times the sum of their covalent radii plus 0.1 Å, and hollows of different stacking aren't told apart. Wavenumbers are with the slab held still, so by the reduced mass the stretch of a bond to one of its atoms is too low, by up to about half where that atom is much the lighter. The layer is held still too, so the stretch of a heavy atom's bond to one of its light atoms can be several times too low. The layer serves as the surface. Its atoms stay near their places in the lowest arrangement found in which all touch the slab, and none of the slab's moves by over about 1.8 Å. Each energy is taken against that layer alone. Whatever the equation names is added to the whole layer. Whether such a layer would form, or last at a process's temperature, isn't tested here. Each reactant and product is at its lowest found, in a cell of its own with the whole layer.", "the_layer_alone_in_rev-vdW-DF2": {"copies_by_their_bonds": {"Si to 1 Ni and 3 Si": 9, "Si to 1 Si": 9}, "contacts_of_bonding_length_between_copies": {"Si–Si": 27}}, "search": "The learned potential PET-MAD began 18 scans and 40 guesses with the bonds half made, and refined the lowest. DFT tried 3 of its lowest paths, and a lower one may exist. Moves between sites are taken to be faster than the step.", "known_errors": ["Against 15 barriers of small molecules on Ru, Rh, Ir and NiAl, derived from measurements (three are those of functionals that match molecular beams, one of them RPBE), the mean absolute error was 0.41 eV (46% of the mean size) in rev-vdW-DF2, 0.50 (55%) in r²SCAN+rVV10, 0.35 (39%) in optB88-vdW and 0.16 (18%) in RPBE. On average rev-vdW-DF2 put the 7 from the gas 0.56 eV (77%) too low, the 5 splittings on the surface 0.29 eV (31%) too low and the 3 recombinations 0.28 eV (22%) too high. In rev-vdW-DF2, 29 differences between them of over 0.2 eV (0.87 on average) were 58% off, and 86% had the right sign. So rev-vdW-DF2 missed our pass mark (0.2 eV and 25%, with differences under 50% off and 85% right in sign). RPBE met it. Trends between faces are barely tested. No measured case had a halogen, a precursor or a large ligand, or was on Mo or a silicide.", "That check is of clean faces. Among spectators only two values were checked, water's binding among O on Ru and CO's barrier to burning among O on Rh (with 0.44 of a layer, against the measured 0.5), and the mean absolute error was 0.18 eV (20% of the mean size) in rev-vdW-DF2, 0.33 (37%) in r²SCAN+rVV10, 0.18 (21%) in optB88-vdW and 0.27 (30%) in RPBE. These are too few for a pass.", "A lower arrangement may exist. A fragment that is no step's reactant has seldom had such a start.", "Of 161 random states and tops on covered faces, a search twice as long from another seed found one lower by over 0.1 eV for 29 (18%), by 1.12 eV at most, and only a higher one for 25. It found one for 1 of the 2 that had none.", "In 14 random cases with no spin in the narrower cells, VASP's r²SCAN+rVV10 gave the saddles' heights over their two ends within 0.008 eV of this program's on average (1.0% of their mean size), and 0.04 eV at worst."], "outcome": "The top is a saddle that was converged on DFT's forces, with a negative curvature along its mode. DFT relaxations from its two sides gave the structures before and after it. Those could stop at 0.05 eV/Å, so either may be a shelf and no true minimum.", "top_above_the_reactants_eV": {"covered": {"rev-vdW-DF2": 1.37, "r²SCAN+rVV10": 1.49, "optB88-vdW": 1.25, "RPBE": 1.34, "range": "0.24 eV, 18% of their mean size (0.24 eV without RPBE)"}, "clean": {"rev-vdW-DF2": 1.46, "optB88-vdW": 1.36, "RPBE": 1.43}}, "top_above_the_products_eV": {"covered": {"r²SCAN+rVV10": 1.76, "optB88-vdW": 1.76, "RPBE": 1.8}, "clean": {"rev-vdW-DF2": 0.96, "r²SCAN+rVV10": 1.0, "optB88-vdW": 0.95, "RPBE": 1.09}}, "reaction_energy_eV": {"covered": {"r²SCAN+rVV10": -0.27, "optB88-vdW": -0.51, "RPBE": -0.46, "signs": "agree"}, "clean": {"rev-vdW-DF2": 0.5, "r²SCAN+rVV10": 0.45, "optB88-vdW": 0.41, "RPBE": 0.34}}, "rise_of_the_top_from_the_clean_face_eV": {"rev-vdW-DF2": 0.45, "r²SCAN+rVV10": 0.7, "optB88-vdW": 0.31, "RPBE": 0.52, "range": "0.39 eV, 79% of their mean size (0.39 eV without RPBE)", "signs": "agree"}, "rates": {"about": "By transition-state theory, at kT/h over the highest in free energy of the top and the two sides, with no tunnelling, diffusion or count of equivalent paths. Where two fragments meet, a constant is per site, and is to be multiplied by both coverages. The adsorbate's atoms vibrate harmonically on a rigid slab, with imaginary modes and those under 50 cm⁻¹ raised to that, which understates the entropy of what is loosely bound. They leave out the layer's own vibrations and the entropy of its arrangements.", "°C": [200, 300, 400], "forward": {"rev-vdW-DF2_zero_point_change_to_the_top_eV": -0.11, "rev-vdW-DF2_prefactor_over_the_top_at_300_°C_per_s": "2.3e+13", "log10_rate_constant_per_s": {"rev-vdW-DF2": [-0.2, 2.3, 4.0], "r²SCAN+rVV10": [-1.5, 1.2, 3.1], "optB88-vdW": [1.1, 3.3, 4.9], "RPBE": [0.1, 2.5, 4.2], "range": [2.6, 2.1, 1.8], "range_without_RPBE": [2.6, 2.1, 1.8]}}, "backward": {"rev-vdW-DF2_zero_point_change_to_the_top_eV": 0.0, "rev-vdW-DF2_prefactor_over_the_top_at_300_°C_per_s": "5.8e+11", "log10_rate_constant_per_s": {"rev-vdW-DF2": [-3.6, -1.0, 0.9], "r²SCAN+rVV10": [-6.9, -3.7, -1.4], "optB88-vdW": [-6.9, -3.6, -1.4], "RPBE": [-7.3, -4.0, -1.7], "range": [3.7, 3.0, 2.6], "range_without_RPBE": [3.3, 2.7, 2.3]}}}, "in_rev-vdW-DF2": {"apart": {"CH2C(CH2)NCHC*": "C to 2 Si; C to 1 Si (×2)", "CH2C(CH2)N*": "C to 1 Si (×2); N to 1 Si", "CHC*": "C to 1 Si"}, "along_the_path": {"before": {"eV_against_the_top_on_the_structures_mesh": -0.31, "parting_C2–N4_Å": 1.46, "bonded": "C to 1 Si (×3); N to 1 Si"}, "top": {"eV_against_the_top_on_the_structures_mesh": 0.0, "parting_C2–N4_Å": 1.87, "bonded": "C to 1 Si (×3); N to 1 Si"}, "after": {"eV_against_the_top_on_the_structures_mesh": -0.86, "parting_C2–N4_Å": 4.49, "bonded": "C to 1 Si (×3); N to 1 Si"}}, "at_the_top": {"bonds_to_the_slab_Å": {"C1–Si(l)": [1.79], "N4–Si(l)": [1.79], "C6–Si(l)": [1.99], "C9–Si(l)": [1.96]}, "own_bonds_Å": {"C1–C2": 1.28, "C2–N4": 1.87, "N4–C5": 1.33, "C5–C6": 1.48, "C5–C9": 1.49}, "bader_charge_e": -2.64, "bader_charges_e": {"C1": -0.83, "C2": -0.1, "N4": -1.39, "C5": 0.54, "C6": -0.55, "C9": -0.59}, "work_function_eV": {"the_layer_alone": 4.77, "with_it": 4.08}, "wavenumbers_cm-1": "385i 116 145 158 228 311 361 385 419 439 490 526 551 678 698 730 756 855 967 1023 1031 1056 1095 1200 1370 1386 1403 1703 2953 2975 3014 3045 3154", "structure_Å": "C1 0.00 0.00 4.31; C2 -0.42 -1.02 4.96; H3 -0.81 -1.27 5.94; N4 -0.56 -2.75 4.26; C5 0.47 -3.55 4.53; C6 1.84 -3.00 4.56; H7 1.87 -1.96 4.91; H8 2.57 -3.63 5.07; C9 0.31 -5.03 4.60; H10 -0.68 -5.30 5.00; H11 1.10 -5.49 5.22; Si(l) 0.37 0.37 2.60; Si(l) -1.41 -2.89 2.69; Si(l) 2.31 -2.91 2.62; Si(l) 0.41 -5.86 2.83"}}, "doubts": ["Some of these results are doubtful; see the notes after them."], "notes_on_the_results": {"doubts": ["CH2C(CH2)NCHC* moves an atom of the slab or the layer by 1.31 Å, so it doesn't simply lie on the face as that was cut.", "CH2C(CH2)N* moves an atom of the slab or the layer by 1.4 Å, so it doesn't simply lie on the face as that was cut.", "CHC* moves an atom of the slab or the layer by 1.36 Å, so it doesn't simply lie on the face as that was cut.", "The top moves an atom of the slab or the layer by 0.95 Å, so it doesn't simply lie on the face as that was cut."]}, "run_times": ["a search for a fragment's layers with the learned potential PET-MAD (129 atoms): 3,088 s on 16 vCPUs (AMD EPYC).", "anneals by molecular dynamics, and relaxations with a learned potential, and not DFT (126 atoms): 99 s on one shared H100.", "relaxations with a learned potential, and not DFT (126 atoms): 1 s on one shared H100.", "rev-vdW-DF2 relaxation of a slab in our DFT code, 2 runs (126 atoms): 76 to 89 s each on 16 vCPUs (AMD EPYC).", "rev-vdW-DF2 single point on a slab in our DFT code, with a search for lower electronic states, 4 runs (126 to 137 atoms): 62 to 998 s each on 16 vCPUs (AMD EPYC, Intel Xeon).", "a search for a fragment's poses with the learned potential PET-MAD (137 atoms): 2,166 s on 16 vCPUs (Intel Xeon).", "a search for a step's saddles with the learned potential PET-MAD (137 atoms): 1,827 s on 16 vCPUs (Intel Xeon).", "rev-vdW-DF2 search for a saddle and its ends in our DFT code, with the learned potential PET-MAD choosing the steps (137 atoms): 1,118 s on 16 vCPUs (AMD EPYC).", "r²SCAN+rVV10 single point on a slab in our DFT code, with a search for lower electronic states, 2 runs (126 to 137 atoms): 314 to 443 s each on 16 vCPUs (AMD EPYC, Intel Xeon).", "optB88-vdW single point on a slab in our DFT code, with a search for lower electronic states, 2 runs (126 to 137 atoms): 118 to 143 s each on 16 vCPUs (AMD EPYC, Intel Xeon).", "RPBE single point on a slab in our DFT code, with a search for lower electronic states, 2 runs (126 to 137 atoms): 53 to 112 s each on 16 vCPUs (AMD EPYC, Intel Xeon).", "rev-vdW-DF2 force constants of an adsorbate by finite differences in our DFT code, 2 runs (137 atoms): 623 to 752 s each on 16 vCPUs (AMD EPYC)."]}